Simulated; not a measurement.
{"formula": "Pt(NH3)2(OH)Cl·H2O", "space_group": "P2_1/c", "property": "refractive index and optical absorption", "method": {"name": "r²SCAN+rVV10 by independent particles, moved to HSE06's gap, without excitons, local fields, phonons or spin–orbit coupling", "program": "dft", "known_error": "In our tests on three crystals of molecules or rare-gas atoms the refractive index was 6 to 9% too high, partly because their relaxed cells are denser than the measured ones."}, "notes": ["If p, d or f levels of Pt form a band edge, spin–orbit coupling mixes them, which can brighten a weak or forbidden transition, though not one that parity forbids, and can shrink the spread between polarisations.", "If this gap lies between the filled and the empty d levels of Pt, excitations within that shell can absorb light far below it.", "The onsets rest on HSE06's gap, which is too narrow in such crystals, and leave out excitons, which lower a real edge and so take back much of that error, or reverse it. In our two tests, that gap lay 0.3 and 0.4 eV above the measured edge of absorption.", "Coordinates of k are in the reciprocal axes of the conventional cell.", "The remaining notes are on the crystal's structure and ground state.", "In a crystal of molecules, the gap in r²SCAN+rVV10 was typically 35 to 45% narrower than by G₀W₀ in our tests.", "With spin–orbit coupling a gap in r²SCAN+rVV10 is usually too narrow, so it needn't be nearer the real one than the gap without."], "caution": "Some of these results are doubtful; see the notes after them.", "values": {"refractive_index_at_long_wavelengths": 1.72, "electronic_permittivity": 2.94, "refractive_index_at_589_nm": 1.74, "refractive_index_at_589_nm_by_polarisation": {"at 20° from a": 1.71, "along b": 1.72, "at 40° from c": 1.79}, "birefringence_at_long_wavelengths": 0.079, "birefringence_at_589_nm": 0.088, "abbe_number": 42, "onset_of_direct_absorption_at_1_per_μm_eV": 5.19, "onset_above_band_gap_eV": 0.55, "onset_of_direct_absorption_at_10_per_μm_eV": 6.78, "direct_absorption_at_589_nm_per_μm": 0, "efficiency_of_an_ideal_solar_cell_0.5_μm_thick_by_direct_absorption_percent": 0.0}, "structure": {"cell": {"a": 7.733, "b": 4.176, "c": 18.868, "beta": 110.03}, "sites": [["N", "4e", 0.1232, 0.1985, 0.1093], ["N", "4e", 0.3031, 0.2419, 0.3766], ["H", "4e", 0.0072, 0.7692, 0.2383], ["H", "4e", 0.0779, -0.0231, 0.0877], ["H", "4e", 0.2221, 0.1602, 0.1606], ["H", "4e", 0.1837, 0.197, 0.5746], ["H", "4e", 0.2596, 0.0308, 0.8591], ["H", "4e", 0.2659, 0.7559, 0.24], ["H", "4e", 0.3572, 0.1405, 0.3394], ["H", "4e", 0.4056, 0.2588, 0.4278], ["H", "4e", 0.4768, 0.6972, 0.2557], ["Pt", "4e", 0.0902, 0.5296, 0.8844], ["O", "4e", 0.0683, 0.5933, 0.221], ["O", "4e", 0.3896, 0.6342, 0.7562], ["Cl", "4e", 0.2671, 0.6936, 0.0041]], "relaxed_in": "r²SCAN+rVV10", "starting_structure": "a calculated one from the Materials Project"}, "ground_state": {"method": "r²SCAN+rVV10", "program": "dft", "energy_above_hull_meV_per_atom": 62, "magnetic_order": "none"}, "notes_on_the_results": {"notes": ["Every transition is moved up by 1.38 eV, which makes the least direct gap 4.65 eV, as in HSE06. That is also its band gap, to within 0.02 eV.", "The transition across r²SCAN+rVV10's least direct gap, at a point near k = (0.22, 0.21, −0.39), is forbidden or nearly so: its Kane energy 2|p|²/m is under 0.01 eV. The first transition at that point whose mean Kane energy is 1 eV or more lies 2.55 eV higher.", "Direct absorption that is under 1 per μm, but can still matter in a thick piece, begins at the least direct gap of 4.65 eV.", "Some polarisation reaches 1 per μm at 4.66 eV, but from 4.97 to 5.13 eV none does, and only at 5.23 eV do they all. The first polarisation lies nearly perpendicular to the ab plane and the last along b, 90° apart. In between, the strongest absorption falls back to 0.72 per μm, at 5.09 eV.", "Up to 12 eV, the mean ε₂, smoothed by 0.1 eV, has peaks of 0.54 at 5.8 eV, 7.0 at 7.7 eV and 2.5 at 8.6 eV.", "Spin–orbit coupling, which is left out, narrows the least direct gap by 0.14 eV, and may move the onsets by as much.", "A weaker band lies below the main absorption, and the onset at 1 per μm may be either's."]}, "run_times": {"this_property": ["HSE06 single point with band energies (60 atoms, 15 k-points, bands at 10 k-points): 1.9 min on 16 vCPUs (Intel Xeon).", "r²SCAN+rVV10 single point with independent-particle optics (60 atoms, 30 k-points, 273 bands, k·p interpolation between the k-points): 49 s on 16 vCPUs (AMD EPYC).", "r²SCAN+rVV10 single point with independent-particle optics (60 atoms, 30 k-points, 1 k-point for the optics, 103 empty bands): 31 s on 16 vCPUs (Intel Xeon).", "Together these used 53 vCPU-minutes."]}}